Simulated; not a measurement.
{"formula": "CeCu2Al3", "space_group": "P6/mmm", "property": "relaxed structure and formation energy", "method": {"name": "r²SCAN", "program": "dft", "known_error": "On alloys and other crystals with few anions or none in our tests, it missed measured formation enthalpies by 0.05 eV per atom and volumes by 1.5% on average. Its competing phases and elements may have used any of our builds. Put on one zero, their energies agreed within 0.13 meV per atom in nine of ten, but about one magnetic run in fifty ended in another state."}, "notes": ["A learned potential took the relaxation's first steps, and DFT finished it. No distortion of lower symmetry was looked for, except any that an order of spins or orbitals brings, so the crystal may be unstable against one.", "The hull is built from a list of measured and predicted phases of these elements, in the same method. Most of those were relaxed by a learned potential and then loosely by DFT, which in a few left the potential's cell as it was.", "In our tests the cohesive energies of 22 transition metals missed by 0.4 eV per atom on average, and a compound carries its elements' errors in proportion.", "The states at the Fermi level are averaged over about 0.1 eV.", "The formation energy is relative to fcc Ce, fcc Cu and fcc Al.", "Our list of phases has no other structure of this formula, so none was compared.", "r²SCAN leaves the 4f electron of trivalent Ce at the Fermi level, which can make an insulator a metal. A partly filled 4f shell has several states in r²SCAN, and a calculation can end in one that is up to 0.1 eV per atom above the lowest.", "r²SCAN can give a metal moments that are too large, or that the real one lacks, and can choose the wrong order.", "The moment on Ce is the spin alone, without the orbital moment, which opposes the spin and is usually larger."], "caution": "Some of these results are doubtful; see the notes after them.", "values": {"formation_energy_eV_per_atom": -0.466, "energy_above_hull_meV_per_atom": 0, "cohesive_energy_eV_per_atom": 4.22, "band_gap_eV": 0.0, "states_at_fermi_level_per_eV_per_atom": 0.4, "unenhanced_sommerfeld_coefficient_mJ_per_K2_per_mol_of_atoms": 0.95, "density_g_per_cm3": 5.61, "volume_Å3_per_atom": 17.17, "magnetic_order": "ferromagnetic", "kind_of_order_is_decided_in_this_method": false, "net_moment_μB_per_formula_unit": 1.02, "dimensions_of_bonding": 3, "is_polar": false, "nearest_neighbours_Å": {"Cu–Al": 2.57, "Ce–Cu": 3.12}, "neighbours": {"Ce": "6 Cu at 3.12 Å and 12 Al at 3.38 Å", "Cu": "6 Al at 2.57 Å, 3 Ce at 3.12 Å and 3 Cu at 3.12 Å", "Al": "4 Cu at 2.57 Å, 4 Al at 2.70 Å and 4 Ce at 3.38 Å [icosahedron]"}, "lowest_mixture_of_other_formulas": [{"formula": "CeCuAl3", "space_group": "I4mm", "share_of_atoms": 0.455, "formation_energy_eV_per_atom": -0.486, "structure_is_from": "the Materials Project"}, {"formula": "Ce2Cu5Al5", "space_group": "Pmmm", "share_of_atoms": 0.364, "formation_energy_eV_per_atom": -0.44, "structure_is_from": "Alexandria"}, {"formula": "CeCu6Al5", "space_group": "Fddd", "share_of_atoms": 0.182, "formation_energy_eV_per_atom": -0.4, "structure_is_by_analogy": true}], "energy_above_that_mixture_meV_per_atom": -12}, "structure": {"cell": {"a": 5.403, "c": 4.076}, "sites": [["Ce", "1a", 0, 0, 0], ["Cu", "2c", "1/3", "2/3", 0], ["Al", "3g", 0.5, 0, 0.5]], "relaxed_in": "r²SCAN", "before_relaxation": {"source": "a calculated one from the Open Quantum Materials Database", "space_group": "P6/mmm", "cell": {"a": 5.462, "c": 4.087}, "sites": [["Ce", "1a", 0, 0, 0], ["Cu", "2c", "1/3", "2/3", 0], ["Al", "3g", 0.5, 0, 0.5]]}}, "notes_on_the_results": {"notes": ["The relaxed crystal is itself among the listed phases, one built by analogy with a form of TbCu₂Al₃.", "The magnetic order is undecided, since the lowest states are too close to rank with confidence."]}, "run_times": {"relaxation_and_ground_state": ["The learned potential PET-MAD, first guess at the structure, which DFT may not use (6 atoms): 15 s on 4 vCPUs (AMD EPYC).", "r²SCAN single point, 8 runs (spin-polarised): from 11 s (6 atoms, 150 k-points) to 33 s (6 atoms, 972 k-points) on 4 vCPUs (AMD EPYC), summing to 2.4 min.", "r²SCAN single point, 7 runs (spin-polarised): from 13 s (12 atoms, 216 k-points, light settings) to 5.8 min (24 atoms, 243 k-points) on 16 vCPUs (AMD EPYC), summing to 11 min.", "r²SCAN relaxation (6 atoms, 441 k-points, spin-polarised, 5 steps): 40 s on 4 vCPUs (AMD EPYC).", "r²SCAN relaxation, 2 runs (spin-polarised, 4 steps): 23 s (6 atoms, 972 k-points) and 3.2 min (12 atoms, 432 k-points) on 16 vCPUs (AMD EPYC).", "r²SCAN relaxation, 3 runs (24 atoms, spin-polarised): from 8.3 min (243 k-points, 5 steps) to 18 min (243 k-points, 4 steps) on 32 vCPUs (AMD EPYC), summing to 35 min.", "r²SCAN single point (6 atoms, 441 k-points, light settings): 3 s on 4 vCPUs (AMD EPYC).", "r²SCAN relaxation, with its SCF unconverged, 4 runs (spin-polarised): from 52 s (12 atoms, 432 k-points) to 8.8 min (24 atoms, 243 k-points, 3 steps) on 16 vCPUs (AMD EPYC), summing to 14 min.", "r²SCAN single point with band energies (6 atoms, 864 k-points, bands at 528 k-points, spin-polarised): 42 s on 16 vCPUs (AMD EPYC).", "Together these used 27 vCPU-hours."]}}